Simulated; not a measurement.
{"formula": "GdPtP", "space_group": "P-6m2", "property": "surface energy and work function", "of": {"face": "(1 0 -1 0)", "terminations": ["Gd, with Pt at 1.19 Å beneath it as cut", "P, with Pt at 1.19 Å beneath it as cut"]}, "method": {"name": "r²SCAN on a slab", "program": "dft", "known_error": "In our r²SCAN tests on four faces of Fe and Ni, work functions were 0.25 to 1.0 eV too low, and Fe's mean surface energy matched measurement; other magnets' are untested."}, "notes": ["The slab was started in the crystal's magnetic order, and no other was tried at the face.", "The surface stress is rough: in our test on one face of a metal, it went from 0.8 to 1.9 N/m with the mesh and the thickness.", "The moments are sizes, for each element's outermost atoms, however deep those lie. Each is within a sphere whose radius is about 0.4 of its atom's shortest bond, so a change in that bond at the face changes the value by that alone.", "The cut breaks 24.5 Gd–P (3.10 Å), 12.3 Gd–Pt (3.10 Å) and 6.1 Pt–P (2.38 Å) bonds per nm², for the two new faces together.", "The slab's two sides differ, so its energy and stress are their means, and any pair of numbers is in the order of the terminations.", "The slab is bare and stoichiometric. A learned potential (PET-OMat, with Tb for Gd) chose its cut and starting positions, from which r²SCAN relaxed it, with its middle held. A reconstruction may have been missed, and no other thickness was tried.", "The values leave out spin–orbit coupling.", "The remaining notes are on the crystal's structure and ground state.", "r²SCAN can choose the wrong magnetic order in a metal."], "caution": "Some of these results are doubtful; see the notes after them.", "structure": {"cell": {"a": 4.125, "c": 3.955}, "sites": [["Gd", "1a", 0, 0, 0], ["Pt", "1d", "1/3", "2/3", 0.5], ["P", "1f", "2/3", "1/3", 0.5]], "relaxed_in": "r²SCAN", "starting_structure": "a calculated one from the Materials Project", "slab": {"atoms": 12, "thickness_A": 14.3, "surface_cell": {"a": 3.96, "b": 4.12, "gamma": 90.0}}}, "values": {"mean_surface_energy_J_per_m2": 1.79, "work_function_eV": [2.93, 5.65], "mean_tensile_surface_stress_averaged_over_directions_N_per_m": 0.7, "outer_atoms_move_out_from_slab_middle_A": [{"Gd": -0.27}, {"P": -0.25}], "moment_within_spheres_of_topmost_atoms_μB": [{"Gd": 7.04}, {"Gd": 7.02}], "their_moment_within_spheres_in_the_crystal_μB": [{"Gd": 7.09}, {"Gd": 7.09}]}, "ground_state": {"method": "r²SCAN", "program": "dft", "energy_above_hull_meV_per_atom": 0, "magnetic_order": "ferromagnetic"}, "notes_on_the_results": {"notes": ["The final run, on a finer mesh than the relaxation's, leaves forces of up to 0.08 eV/Å, so the moves are rough.", "Another cut of this face gives 1.72 J/m², as the mean of its two sides."]}, "run_times": {"this_property": ["The learned potential PET-OMat, first guess at the structure, which DFT may not use (3 atoms): 9 s on 4 vCPUs (AMD EPYC).", "The learned potential PET-OMat, screening and relaxations of candidate slabs, 3 runs (at most 96 atoms): from 23 s (1 face) to 2.0 min (12 faces) on 16 vCPUs, summing to 3.0 min.", "r²SCAN relaxation in a fixed cell, 4 runs (spin-polarised, cell with vacuum): from 44 s (12 atoms, 81 k-points, 6 steps) to 2.4 min (24 atoms, 54 k-points, 6 steps) on 16 vCPUs (AMD EPYC), summing to 4.7 min.", "r²SCAN single point, 5 runs (spin-polarised): from 32 s (6 atoms, 1,904 k-points) to 2.1 min (24 atoms, 112 k-points, cell with vacuum) on 16 vCPUs (AMD EPYC), summing to 5.3 min.", "r²SCAN single point, 2 runs (3 atoms, spin-polarised): 1.7 min (3,724 k-points) and 4.0 min (4,900 k-points) on 4 vCPUs (AMD EPYC).", "Together these used 3.8 vCPU-hours.", "These runs were for 4 cuts of its faces together."]}}